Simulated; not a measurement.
{"material": "amorphous SiO₂/largely crystalline HfO₂ with an oxide layer of 75% Pr and 25% Gd", "family": "dipole layers between amorphous silica and largely crystalline hafnia", "design": {"dopant": "Pr", "codopant": "Gd", "share": 25}, "added_cations_1e14_per_cm2": {"Gd": 1.81, "Pr": 5.44}, "method": "Learned potentials made this structure. NEP89 quenched the two films, and PET-MAD relaxed them, and then, with every mass set to 25 u, melted the middle of the stack at 5000 K, held it at 3200 K for 4.5 ps, cooled it to 1400 K in 9 ps and then to 100 K, and relaxed it. r²SCAN in VASP at 420 eV (PAW, Γ point, dipole correction) then relaxed it for up to 12 steps, towards 0.12 eV/Å. Atoms tagged 0 stayed where the potentials put them, and those tagged 2 moved as one body. A threshold shift is the vacuum step of a blank, which is the same stack with a layer of HfO₂, less this stack's. The learned potential is poor for open 4f shells, so it melted Y in place of Gd, and only the DFT relaxation tells the two apart. There Gd is trivalent, with its 4f electrons held in the core, so their levels are left out of the gap. The learned potential is poor for open 4f shells, so it melted La in place of Pr, and only the DFT relaxation tells the two apart. There Pr is trivalent, with its 4f electrons held in the core, so their levels are left out of the gap. Our DFT code has no PAW file of Eu, Gd or Yb with 4f in the core, so VASP calculated these cells. The undoped ones are our DFT code's.", "check_against_measurements": "This method missed its check: for six elements, differences between mean shifts were 0.32 V off, where 0.25 was allowed and predicting no change gives 0.44. That supports a large change's direction, and not its size. The other quantities are unchecked. Measured with Gd alone, in other stacks: about −0.35 V from a cap of unknown dose, though +0.11 V without the gate's silicon overlayer (Caraveo-Frescas et al., Applied Physics Letters, 2012). No measured shift was compared for Pr.", "limits": "There is no silicon channel, gate metal or fixed charge, and the layer was put at the interface by hand. The potentials have no explicit long-range electrostatics. PET-MAD's energies favour large dipoles more than r²SCAN's do, so it probably exaggerates differences between layers. The slab's free faces can set its gap. The melt's height is fixed by an assumed volume for each oxide, which the added thickness mostly repeats.", "note": "This is one small glass. Its step scatters from glass to glass by 0.6 to 1.2 V, depending on the layer, so only the mean of many is a prediction. A state's shares are of its weight inside VASP's PAW spheres, and another division would give other shares.", "caution": "Some of these results are doubtful; see the notes after them.", "zero_of_the_shifts": "The blank only adds HfO₂ to HfO₂, which should shift nothing, yet its vacuum step lies 0.26 ± 0.05 V from that of the stack with no layer, for an unknown cause. So the zero of these shifts is unsure by about that much, and those from the blank were mostly more negative than the measured ones.", "threshold_shift_of_all_cells_V": {"mean": -0.551, "standard_error": 0.065, "cells": 128, "mean_from_the_stack_with_no_layer": -0.287}, "r2SCAN": {"vacuum_step_hafnia_less_silica_eV": -1.367, "slab_gap_eV": 3.924, "highest_filled_state_shares": {"O": 0.95, "Si": 0.0, "Hf": 0.03, "Pr": 0.01, "Gd": 0.01}, "lowest_empty_state_shares": {"O": 0.14, "Si": 0.0, "Hf": 0.85, "Pr": 0.01, "Gd": 0.0}, "threshold_shift_V": 0.077, "largest_force_left_eV_per_angstrom": 0.157, "dopants": {"Gd": {"effective_coordination_number": 5.79, "oxygen_bond_angstrom": 2.319, "share_of_its_oxygens_on_Si": 0.67, "share_of_its_oxygens_on_Hf": 0.33}, "Pr": {"effective_coordination_number": 5.77, "oxygen_bond_angstrom": 2.419, "share_of_its_oxygens_on_Si": 0.5, "share_of_its_oxygens_on_Hf": 0.53}}, "Si_O_Si_bridges": 41, "oxygens_on_one_Si": 14, "O_O_bonds": 0}, "structure_from_the_learned_potentials": {"cell_angstrom": [10.5, 10.5, 29.0], "elements": "O Si O Si O O O Si Si Si Si O O O O O O O Si O O O O O O O O Si Si O O O Si Si Si Si O O O O O Si O Si Si O O Si O O O Si Si Si O O Si O O O O O O O O O O Si Si O O Si O O O Hf Hf O O O O Hf Hf O O Hf O O O Hf Hf O Hf O O O O O O Hf Hf Hf O Hf Hf O O O O O O O O O Hf Hf Hf O O O O Hf Hf O O O Hf O O Hf O Hf Hf O Hf O O O O Hf O O O O Pr O O O O Pr O Pr Gd O Pr O O O Pr Gd Pr O O O", "tags": "00011100100010000111001100100010110000110000111000011111110011111011111012211122112222122111112111222211121111111112222122222211112121212212222211111111111111111111", "positions_angstrom": [[5.39, 8.342, 5.67], [2.246, 3.444, 5.754], [2.34, 6.485, 7.738], [1.991, 8.898, 11.58], [9.043, 5.499, 10.404], [5.724, 3.714, 12.729], [1.194, 2.421, 5.037], [0.856, 8.887, 6.253], [7.816, 4.508, 9.903], [4.861, 2.137, 6.369], [2.404, 6.354, 6.109], [0.125, 1.775, 7.362], [9.397, 9.08, 10.445], [1.341, 10.381, 5.815], [5.27, 7.155, 7.986], [6.27, 3.005, 6.381], [5.158, 4.375, 8.229], [4.128, 3.723, 10.436], [1.129, 1.477, 11.212], [6.968, 1.338, 15.846], [3.773, 2.955, 5.462], [7.704, 4.504, 8.265], [6.251, 8.672, 12.493], [4.375, 5.835, 12.074], [3.962, 6.274, 5.741], [1.108, 8.76, 7.85], [2.135, 8.062, 10.163], [6.443, 4.4, 7.234], [5.823, 9.786, 6.284], [7.312, 9.922, 5.695], [4.426, 7.213, 15.008], [1.628, 7.661, 5.514], [8.26, 7.272, 14.963], [5.152, 4.549, 11.498], [0.986, 2.712, 8.342], [5.941, 8.342, 8.842], [6.418, 5.698, 6.242], [5.719, 9.681, 7.913], [1.594, 10.432, 11.382], [8.788, 3.051, 13.288], [4.353, 1.982, 7.92], [0.433, 1.247, 5.858], [5.031, 0.62, 5.811], [8.786, 10.09, 6.248], [8.699, 2.334, 11.898], [5.103, 8.41, 10.186], [3.511, 8.821, 12.215], [1.553, 7.498, 8.752], [9.752, 8.802, 5.985], [9.444, 0.815, 5.396], [1.853, 4.984, 5.419], [1.714, 3.356, 13.692], [0.125, 5.288, 9.854], [4.98, 9.12, 11.62], [1.126, 8.072, 12.697], [10.026, 1.504, 11.464], [6.399, 1.006, 10.771], [5.997, 2.227, 9.82], [0.121, 3.906, 8.989], [8.699, 10.322, 7.863], [7.532, 8.118, 9.076], [6.497, 5.136, 10.621], [4.916, 10.347, 15.494], [0.195, 6.653, 8.993], [1.523, 1.908, 9.674], [2.088, 3.343, 7.353], [1.259, 5.325, 10.944], [8.417, 9.552, 9.281], [4.776, 3.05, 9.104], [8.304, 3.116, 10.534], [5.116, 0.262, 11.456], [5.295, 6.881, 6.384], [8.457, 6.07, 19.068], [7.903, 0.522, 23.959], [7.574, 9.272, 22.146], [4.873, 5.615, 19.809], [1.258, 1.008, 16.239], [7.397, 7.692, 16.265], [10.343, 0.526, 23.908], [5.046, 9.278, 21.95], [9.751, 6.773, 15.383], [5.086, 1.626, 16.731], [1.212, 4.021, 22.435], [2.652, 4.02, 23.961], [5.093, 7.526, 23.908], [9.048, 5.772, 23.535], [6.04, 5.754, 18.192], [7.902, 4.021, 23.963], [2.325, 2.271, 22.147], [0.101, 2.215, 19.768], [7.256, 7.532, 18.298], [9.22, 3.691, 19.293], [7.492, 4.249, 18.371], [6.207, 0.461, 20.395], [2.653, 0.52, 23.961], [4.795, 3.568, 16.433], [9.251, 0.733, 19.537], [1.154, 0.544, 20.376], [7.575, 2.273, 22.148], [3.797, 5.771, 23.536], [3.798, 9.27, 23.534], [6.462, 4.023, 22.436], [0.792, 5.729, 18.048], [10.295, 5.536, 19.731], [10.375, 9.467, 19.8], [2.325, 9.272, 22.146], [4.438, 0.88, 18.649], [5.915, 7.599, 20.059], [8.802, 8.715, 18.786], [1.074, 4.005, 20.309], [6.354, 9.408, 18.09], [6.358, 4.077, 20.313], [0.986, 9.356, 18.188], [3.056, 1.734, 16.636], [5.334, 2.255, 19.859], [1.211, 0.522, 22.435], [9.048, 2.272, 23.536], [10.343, 4.027, 23.905], [10.297, 2.279, 21.951], [0.762, 7.487, 20.155], [7.903, 7.521, 23.96], [1.212, 7.522, 22.433], [9.048, 9.271, 23.535], [2.652, 7.52, 23.959], [10.296, 9.281, 21.949], [10.296, 5.78, 21.949], [5.027, 9.53, 19.48], [1.943, 7.55, 16.214], [0.724, 4.64, 13.468], [1.887, 7.525, 18.197], [2.325, 5.77, 22.146], [3.708, 8.751, 15.924], [6.462, 7.522, 22.435], [0.729, 2.217, 17.85], [6.462, 0.521, 22.434], [6.6, 2.35, 18.279], [7.575, 5.771, 22.149], [10.344, 7.527, 23.906], [3.245, 6.202, 18.952], [3.798, 2.271, 23.537], [5.047, 2.277, 21.952], [5.092, 4.026, 23.908], [5.093, 0.523, 23.907], [5.046, 5.78, 21.951], [8.248, 0.344, 17.558], [9.989, 10.464, 15.929], [3.072, 4.165, 14.034], [7.813, 4.367, 16.491], [7.394, 1.296, 12.053], [5.369, 5.04, 14.636], [7.652, 6.152, 13.951], [9.461, 4.329, 14.994], [2.31, 5.996, 12.654], [3.716, 8.67, 18.02], [2.631, 3.947, 17.602], [1.001, 2.53, 14.93], [1.826, 2.382, 12.37], [8.58, 8.612, 14.011], [8.21, 7.52, 11.76], [0.399, 8.636, 14.932], [6.84, 10.447, 14.145], [7.248, 10.466, 9.926], [2.142, 9.951, 15.244], [3.977, 3.713, 19.428]]}, "structure_after_r2SCAN": {"cell_angstrom": [10.5, 10.5, 29.0], "elements": "O Si O Si O O O Si Si Si Si O O O O O O O Si O O O O O O O O Si Si O O O Si Si Si Si O O O O O Si O Si Si O O Si O O O Si Si Si O O Si O O O O O O O O O O Si Si O O Si O O O Hf Hf O O O O Hf Hf O O Hf O O O Hf Hf O Hf O O O O O O Hf Hf Hf O Hf Hf O O O O O O O O O Hf Hf Hf O O O O Hf Hf O O O Hf O O Hf O Hf Hf O Hf O O O O Hf O O O O Pr O O O O Pr O Pr Gd O Pr O O O Pr Gd Pr O O O", "tags": "00011100100010000111001100100010110000110000111000011111110011111011111012211122112222122111112111222211121111111112222122222211112121212212222211111111111111111111", "positions_angstrom": [[5.39, 8.342, 5.67], [2.246, 3.444, 5.754], [2.34, 6.485, 7.738], [2.002, 8.907, 11.53], [9.116, 5.387, 10.436], [5.713, 3.533, 12.649], [1.194, 2.421, 5.037], [0.856, 8.887, 6.253], [7.897, 4.42, 9.873], [4.861, 2.137, 6.369], [2.404, 6.354, 6.109], [0.125, 1.775, 7.362], [9.438, 9.081, 10.413], [1.341, 10.381, 5.815], [5.27, 7.155, 7.986], [6.27, 3.005, 6.381], [5.158, 4.375, 8.229], [4.116, 3.708, 10.407], [1.249, 1.496, 11.18], [6.961, 1.226, 15.434], [3.773, 2.955, 5.462], [7.704, 4.504, 8.265], [6.264, 8.389, 12.373], [4.501, 5.764, 12.048], [3.962, 6.274, 5.741], [1.108, 8.76, 7.85], [2.169, 8.114, 10.112], [6.443, 4.4, 7.234], [5.823, 9.786, 6.284], [7.312, 9.922, 5.695], [4.306, 6.996, 14.556], [1.628, 7.661, 5.514], [8.213, 7.136, 14.69], [5.193, 4.453, 11.456], [0.986, 2.712, 8.342], [5.941, 8.342, 8.842], [6.418, 5.698, 6.242], [5.719, 9.681, 7.913], [1.764, 10.477, 11.372], [8.919, 3.246, 13.004], [4.353, 1.982, 7.92], [0.433, 1.247, 5.858], [5.031, 0.62, 5.811], [8.786, 10.09, 6.248], [8.814, 2.325, 11.756], [5.01, 8.477, 10.114], [3.514, 8.719, 12.219], [1.553, 7.498, 8.752], [9.752, 8.802, 5.985], [9.444, 0.815, 5.396], [1.853, 4.984, 5.419], [1.797, 3.423, 13.613], [0.238, 5.268, 9.909], [4.993, 8.998, 11.621], [1.086, 8.1, 12.598], [10.147, 1.466, 11.434], [6.43, 0.971, 10.799], [5.935, 2.148, 9.853], [0.121, 3.906, 8.989], [8.699, 10.322, 7.863], [7.527, 8.098, 9.107], [6.577, 5.013, 10.617], [4.976, 10.097, 15.052], [0.205, 6.641, 9.033], [1.597, 1.916, 9.637], [2.088, 3.343, 7.353], [1.399, 5.369, 10.959], [8.432, 9.549, 9.282], [4.774, 3.035, 9.098], [8.366, 2.957, 10.328], [5.275, 0.153, 11.648], [5.295, 6.881, 6.384], [8.421, 5.813, 18.586], [7.872, 0.289, 23.403], [7.543, 9.039, 21.59], [4.805, 5.355, 19.282], [1.289, 0.912, 15.851], [7.148, 7.463, 15.85], [10.312, 0.294, 23.352], [5.015, 9.045, 21.394], [9.642, 6.709, 15.321], [5.091, 1.419, 16.236], [1.181, 3.789, 21.878], [2.62, 3.788, 23.405], [5.062, 7.293, 23.352], [9.017, 5.539, 22.978], [6.007, 5.553, 17.722], [7.871, 3.789, 23.407], [2.294, 2.039, 21.591], [0.147, 2.005, 19.258], [7.197, 7.303, 17.892], [9.28, 3.437, 18.564], [7.439, 4.012, 17.87], [6.131, 0.237, 19.862], [2.621, 0.288, 23.405], [4.966, 3.4, 16.211], [9.31, 0.532, 19.021], [1.164, 0.28, 19.831], [7.544, 2.04, 21.591], [3.766, 5.538, 22.98], [3.767, 9.037, 22.978], [6.431, 3.79, 21.88], [0.764, 5.467, 17.473], [10.277, 5.29, 19.162], [10.371, 9.233, 19.24], [2.293, 9.039, 21.59], [4.392, 0.679, 18.094], [5.866, 7.386, 19.571], [8.738, 8.505, 18.331], [1.015, 3.807, 19.816], [6.291, 9.168, 17.625], [6.325, 3.849, 19.776], [0.869, 9.05, 17.553], [3.146, 1.64, 15.857], [5.28, 2.041, 19.326], [1.18, 0.289, 21.879], [9.017, 2.039, 22.98], [10.312, 3.794, 23.349], [10.266, 2.046, 21.394], [0.76, 7.244, 19.588], [7.872, 7.289, 23.404], [1.181, 7.289, 21.877], [9.017, 9.039, 22.979], [2.621, 7.287, 23.403], [10.265, 9.048, 21.393], [10.265, 5.548, 21.393], [4.955, 9.312, 18.98], [1.958, 7.29, 15.667], [0.892, 4.762, 13.418], [1.855, 7.256, 17.635], [2.294, 5.538, 21.59], [3.708, 8.592, 15.474], [6.431, 7.289, 21.879], [1.081, 2.021, 17.513], [6.43, 0.288, 21.878], [6.676, 2.066, 17.87], [7.544, 5.538, 21.592], [10.312, 7.294, 23.349], [3.254, 5.968, 18.314], [3.766, 2.038, 22.98], [5.016, 2.045, 21.396], [5.061, 3.793, 23.351], [5.062, 0.29, 23.351], [5.015, 5.548, 21.395], [8.119, 0.137, 17.186], [9.938, 10.531, 15.565], [3.14, 4.127, 14.197], [7.659, 4.261, 15.99], [7.525, 1.286, 11.998], [5.582, 4.918, 14.509], [7.774, 6.004, 13.616], [9.576, 4.341, 14.807], [2.553, 6.169, 12.868], [3.631, 8.491, 17.546], [2.717, 3.796, 16.913], [0.93, 2.606, 14.775], [1.94, 2.45, 12.305], [8.586, 8.483, 13.782], [8.243, 7.353, 11.56], [0.311, 8.575, 14.737], [6.952, 10.269, 13.794], [7.228, 10.423, 9.917], [2.142, 9.815, 14.945], [3.938, 3.501, 18.925]]}, "notes_on_the_results": {"known_limit": "Where our DFT code holds a lanthanide's 4f shell in the core, it uses pslibrary's PAW files with an added f projector. That projector was set by agreement with VASP, so a repeat in VASP isn't wholly independent. "}, "run_times": ["melt and quench of 2 cells with the learned potential PET-MAD, 64 runs (164 atoms): 1,934 to 5,823 s each on 4 vCPUs (AMD EPYC, Intel Xeon).", "r²SCAN relaxation in VASP, 128 runs (164 atoms): 898 to 4,539 s each on 16 vCPUs (AMD EPYC, Intel Xeon).", "HSE06 single point in VASP, 4 runs (164 atoms): 1,324 to 2,390 s each on 16 vCPUs (AMD EPYC, Intel Xeon)."]}